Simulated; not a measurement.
{"formula": "Na3SiO3(OH)·H2O", "space_group": "P2_1/c", "property": "electric field gradients and quadrupole couplings", "method": {"name": "r²SCAN", "program": "dft", "known_error": "In our tests on 74 crystals, 83 quadrupole couplings of various elements lay typically 10% from the measured ones, and within 25% four times in five, though small ones can be far off."}, "notes": ["The gradients are for atoms at rest. Vzz is the tensor's principal value of largest size. A coupling is the size of eQVzz/h, for the isotope's tabulated quadrupole moment Q (Stone, IAEA, INDC(NDS)-0833, 2021). A site's number counts its element's sites in the structure's order.", "Our tests had no ²H. Where water or a CH₃, NH₃ or NH₄ group turns, a measured coupling is an average, and can be far smaller.", "The remaining notes are on the crystal's structure and ground state.", "The gap in r²SCAN is typically 20 to 30% too narrow, by our tests."], "caution": "Some of these results are doubtful; see the notes after them.", "values": {"sites": {"Na1": {"Vzz_1e21_V_per_m2": 1.31, "asymmetry": 0.23, "Vzz_axis": "at 83° to its shortest bond (to O)", "isotope": "23Na", "quadrupole_coupling_size_MHz": 3.3, "highest_NQR_line_MHz": 1.66}, "Na2": {"Vzz_1e21_V_per_m2": 1.03, "asymmetry": 0.88, "Vzz_axis": "at 81° to its shortest bond (to O)", "isotope": "23Na", "quadrupole_coupling_size_MHz": 2.6, "highest_NQR_line_MHz": 1.46}, "Na3": {"Vzz_1e21_V_per_m2": 1.14, "asymmetry": 0.55, "Vzz_axis": "at 86° to the line to its nearest atom, an H", "isotope": "23Na", "quadrupole_coupling_size_MHz": 2.86, "highest_NQR_line_MHz": 1.5}, "H1": {"Vzz_1e21_V_per_m2": 2.85, "asymmetry": 0.1, "isotope": "2H", "quadrupole_coupling_size_MHz": 0.197, "highest_NQR_line_MHz": 0.153}, "H2": {"Vzz_1e21_V_per_m2": 2.71, "asymmetry": 0.12, "isotope": "2H", "quadrupole_coupling_size_MHz": 0.188, "highest_NQR_line_MHz": 0.146}, "H3": {"Vzz_1e21_V_per_m2": 2.21, "asymmetry": 0.07, "isotope": "2H", "quadrupole_coupling_size_MHz": 0.153, "highest_NQR_line_MHz": 0.117}, "Si": {"Vzz_1e21_V_per_m2": 3.17, "asymmetry": 0.49}, "O1": {"Vzz_1e21_V_per_m2": -11.7, "asymmetry": 0.95, "isotope": "17O", "quadrupole_coupling_size_MHz": 7.24, "highest_NQR_line_MHz": 1.93}, "O2": {"Vzz_1e21_V_per_m2": 3.76, "asymmetry": 0.54, "isotope": "17O", "quadrupole_coupling_size_MHz": 2.33, "highest_NQR_line_MHz": 0.665}, "O3": {"Vzz_1e21_V_per_m2": 4.15, "asymmetry": 0.11, "isotope": "17O", "quadrupole_coupling_size_MHz": 2.57, "highest_NQR_line_MHz": 0.769}, "O4": {"Vzz_1e21_V_per_m2": 3.73, "asymmetry": 0.12, "isotope": "17O", "quadrupole_coupling_size_MHz": 2.31, "highest_NQR_line_MHz": 0.69}, "O5": {"Vzz_1e21_V_per_m2": 9.16, "asymmetry": 0.61, "isotope": "17O", "quadrupole_coupling_size_MHz": 5.67, "highest_NQR_line_MHz": 1.6}}}, "structure": {"cell": {"a": 7.826, "b": 5.939, "c": 11.108, "beta": 105.38}, "sites": [["Na", "4e", 0.0204, 0.2437, 0.0607], ["Na", "4e", 0.2459, 0.0127, 0.8331], ["Na", "4e", 0.3999, 0.1923, 0.5671], ["H", "4e", 0.0136, 0.6165, 0.1726], ["H", "4e", 0.158, 0.026, 0.285], ["H", "4e", 0.4257, 0.0944, 0.3314], ["Si", "4e", 0.3095, 0.7092, 0.636], ["O", "4e", 0.0704, 0.1511, 0.2768], ["O", "4e", 0.1892, 0.5627, 0.1084], ["O", "4e", 0.2309, 0.5126, 0.537], ["O", "4e", 0.3355, 0.6384, 0.7817], ["O", "4e", 0.4873, 0.2275, 0.3819]], "relaxed_in": "r²SCAN", "starting_structure": "a measured one from the Crystallography Open Database"}, "ground_state": {"method": "r²SCAN", "program": "dft", "energy_above_hull_meV_per_atom": 1, "magnetic_order": "none"}, "notes_on_the_results": {"notes": ["Where the asymmetry is near 1, Vzz's sign and axis say little."]}, "run_times": {"this_property": ["r²SCAN single point with electric field gradients (48 atoms, 80 k-points): 12 s on 16 vCPUs (AMD EPYC)."]}}